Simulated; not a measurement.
{"formula": "Ga4As3P", "space_group": "P-43m", "property": "point defect", "of": {"defect": "P vacancy"}, "method": {"name": "r²SCAN supercell at one k-point, searched from several starting structures in PBEsol, corrected for its size, and set against HSE06's band edges", "program": "VASP 6.6.1, with our DFT code for the band edges and the permittivity, and pydefect 0.10.1 for the correction", "known_error": "Seven anion vacancies' levels were 0.6 eV from measured ones on average; formation energies were 0.5 eV off for Schottky and Frenkel pairs, nearly all in halides, and a like calculation of neutral oxygen vacancies was 0.8 eV off."}, "notes": ["The remaining notes are on the crystal's structure and ground state.", "The gap in r²SCAN is typically 20 to 30% too narrow, by our tests."], "caution": "Some of these results are doubtful; see the notes after them.", "structure": {"cell": {"a": 5.611}, "sites": [["Ga", "4e", 0.2457, 0.2457, 0.2457], ["As", "3c", 0, 0.5, 0.5], ["P", "1a", 0, 0, 0]], "relaxed_in": "r²SCAN", "starting_structure": "an ordered model of a disordered alloy, made by putting other elements into a structure from the Materials Project or the Crystallography Open Database and relaxing it with the learned potential PET-OMat"}, "values": {"host_band_gap_eV": 1.67, "stable_charges": [3, 1, -1, -3], "further_charges_may_be_stable": true, "transition_levels": [{"charges": "+3/+1", "above_valence_band_eV": 0.08, "below_conduction_band_eV": 1.59}, {"charges": "+1/-1", "above_valence_band_eV": 0.73, "below_conduction_band_eV": 0.94}, {"charges": "-1/-3", "above_valence_band_eV": 1.45, "below_conduction_band_eV": 0.22}], "formation_energy_with_fermi_level_at_valence_band_top_eV": {"+3": 2.05, "+2": 2.29, "+1": 2.21, "0": 3.05, "-1": 3.67, "-2": 5.19, "-3": 6.58}, "formation_energy_with_fermi_level_in_mid_gap_eV": 2.83, "growth_for_these_energies": {"favours_the_defect": "most", "chemical_potentials_from_elements_at_0_K_eV": {"P": -1.05}, "in_equilibrium_with": ["the phases into which the crystal would decompose, in its place", "elemental Ga", "solid GaAs from the Materials Project"]}, "opposite_growth": {"chemical_potentials_from_elements_at_0_K_eV": {"P": -0.14}, "in_equilibrium_with": ["the phases into which the crystal would decompose, in its place", "elemental As", "solid GaP from the Materials Project"], "adds_to_formation_energy_eV": 0.91}, "capture_of_a_carrier": {"charge_before": 0, "captures": "hole", "zero_phonon_line_eV": 0.85, "relaxation_energy_eV": 0.45, "mean_phonon_energy_meV": 14, "huang_rhys_factor": 32.4, "classical_barrier_to_nonradiative_capture_eV": 0.08, "emission_peak_if_radiative_eV": 0.39, "emission_width_at_300_K_eV": 0.37}}, "ground_state": {"method": "r²SCAN", "program": "our DFT code", "energy_above_hull_meV_per_atom": 5, "magnetic_order": "none"}, "notes_on_the_results": {"notes": ["Charges from +3 to −3 were calculated, in a supercell of 48 atoms whose images lie 9.7 Å apart. There, at one mean-value k-point, away from Γ, VASP relaxed 19 defect structures with PBEsol, and then, with r²SCAN, the best at each charge that the defect held. A relaxation stops, often at its first step in the second functional, once it is predicted to gain under 4 meV more in the first or 8 meV in the second, and that gain is counted. One that runs out of steps may have up to 50 meV left. The size correction (after Kumagai and Oba) uses a static permittivity of 12.9.", "Aligned by the mean electrostatic potential, HSE06's valence-band top lies 0.18 eV below r²SCAN's, and its conduction-band bottom 0.23 eV above r²SCAN's, whose gap is 1.26 eV with the supercell's settings. Unless it is said below, a deep level stays put while those edges move, so its depth changes by that edge's shift.", "The level (+3/+1) takes more than one electron at once (negative U), and there the charge +2 lies 0.17 eV higher. The level (+1/−1) takes more than one electron at once (negative U), and there the charge 0 lies 0.12 eV higher. The level (−1/−3) takes more than one electron at once, but there the charge −2 lies 0.07 eV higher, so near that a negative U isn't shown.", "At a charge of +3, its 4 nearest Ga (at first 2.39 Å away) move about 0.6 Å outwards. At a charge of +1, its 4 nearest Ga (at first 2.39 Å away) move by up to 0.6 Å outwards and 0.4 Å inwards. At a charge of −1, its 4 nearest Ga (at first 2.39 Å away) move about 0.35 Å inwards. At a charge of −3, its 4 nearest Ga (at first 2.39 Å away) move about 0.55 Å inwards.", "These energies put the crystal 5 meV per atom above its competing phases of other formulas, which is within the functional's error, so it is taken as level with them, which narrows the chemical potentials' range or fixes them.", "At a charge of 0 the defect can capture a hole from the valence-band top, which frees 0.85 eV. The atoms then move, by 6.3 amu^½ Å in mass-weighted distance, and give 0.45 eV to phonons, so the emission peaks at 0.39 eV. Of that relaxation, 0.03 eV is the correction for the cell's size, mostly for the ions' polarisation beyond it. The motion and its forces are only those within the cell. By the forces that set off that motion, the phonons' mean energy is 14 meV, and so the Huang–Rhys factor is 32. That makes the band 0.19 eV wide at half its height in the cold, and 0.37 eV at 300 K. The two states' parabolas cross 0.08 eV up, which is the classical barrier to capture without light. Any error in HSE06's gap passes into these energies. This capture is at the level (+1/0), 0.85 eV above the valence-band top and 0.82 eV below the conduction-band bottom. That isn't among the levels above, since the state at a charge of 0 misses being stable by 0.12 eV where it comes nearest. In that state, with one unpaired electron and 36% of the atoms' spin on one Ga, its 4 nearest Ga (at first 2.39 Å away) move by up to 0.5 Å outwards and 0.5 Å inwards. Stiff modes rule the phonons' mean energy, so the Huang–Rhys factor is a lower bound. In our tests in GaN, this method's emission peaks were 0.15 to 0.9 eV too low.", "That near the valence-band top, and at so high a charge, (+3/+1) may not lie in the gap at all, given the error of the correction for the cell's size. That near the conduction-band bottom, and at so high a charge, (−1/−3) may not lie in the gap at all, given the error of the correction for the cell's size.", "The size correction reaches 1.6 eV, so the energy at a charge of −3 is less sure. The level (+3/+1) lies inside r²SCAN's own valence band, and would leave the gap if it moved with that edge to HSE06's. The level (−1/−3) lies inside r²SCAN's own conduction band, and would leave the gap if it moved with that edge to HSE06's."]}, "run_times": {"this_property": ["Our DFT code, r²SCAN single point (8 atoms, 54 k-points): 6 s on 4 vCPUs (AMD EPYC).", "Our DFT code, HSE06 single point with band energies (8 atoms, 5×5×5 k-mesh, bands at 2 k-points): 35 s on 16 vCPUs (AMD EPYC).", "Our DFT code, r²SCAN single point with band energies (8 atoms, 5×5×5 k-mesh, bands at 4 k-points): 7 s on 4 vCPUs (AMD EPYC).", "Our DFT code, r²SCAN DFPT Γ-point phonons, permittivity and Born charges with their ground state (8 atoms, 128 k-points, 432-point k-mesh for the density and further k-points of its own for the field's response): 66 s on 16 vCPUs (AMD EPYC).", "pydefect, finite-size charge corrections, 24 runs: 2 to 3 s each on 4 vCPUs (AMD EPYC), summing to 53 s.", "Its runs, timed or not, include those on the perfect crystal, and any on an element, but not those behind its hull of competing phases."]}}